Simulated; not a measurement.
{"formula": "SrLaAgZn", "space_group": "F-43m", "property": "plasma frequency and Fermi velocity", "method": {"name": "r²SCAN", "program": "The DFT code and BoltzTraP2 26.3.1", "known_error": "In our tests on 28 metals, its plasma frequencies missed the measured ones by 13% in the median and were mostly too high, most of all in the magnets Fe and FeSn, at 1.7 and 2.6 times the measured."}, "notes": ["BoltzTraP2 interpolated the bands from 1059 irreducible k-points. The sums over the Fermi surface are at 300 K, without spin–orbit coupling. The plasma frequency is Drude's, unscreened. All electrons are taken to have one mean free path λ, which isn't calculated. Correlations that make electrons heavier are left out."], "values": {"plasma_frequency_eV": 4.09, "rms_fermi_velocity_1e5_m_per_s": 4.89, "resistivity_times_mean_free_path_1e-16_ohm_m2": 15.5}, "structure": {"cell": {"a": 7.648}, "sites": [["Sr", "4a", 0, 0, 0], ["La", "4b", 0.5, 0.5, 0.5], ["Ag", "4c", 0.25, 0.25, 0.25], ["Zn", "4d", 0.75, 0.75, 0.75]], "relaxed_in": "r²SCAN", "starting_structure": "a calculated one from the Alexandria database"}, "ground_state": {"method": "r²SCAN", "program": "dft", "energy_above_hull_meV_per_atom": 72, "magnetic_order": "none"}, "notes_on_the_results": {"notes": ["On their own k-mesh, these sums have 0.75 states per eV and atom at the Fermi level."]}, "run_times": {"this_property": ["r²SCAN single point with band energies, 8 runs (4 atoms, 432 k-points): from 10 s (bands at 35 k-points) to 67 s (bands at 320 k-points) on 4 vCPUs (Intel Xeon), summing to 4.5 min.", "r²SCAN single point with band energies (4 atoms, 432 k-points, bands at 1,059 k-points): 7 s on 16 vCPUs (AMD EPYC).", "BoltzTraP2, band interpolation and Boltzmann transport, 5 runs (4 atoms, 3 bands): from 7 s (35 irreducible k-points) to 21 s (1,059 irreducible k-points) on 4 vCPUs (AMD EPYC), summing to 52 s.", "Together these used 23 vCPU-minutes."]}}